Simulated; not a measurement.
{"formula": "NaMg2CoH8", "space_group": "P-3m1", "property": "orbital make-up of the electronic states", "method": {"name": "r²SCAN, with Löwdin's projections of the states", "program": "our DFT code", "known_error": "In our tests on 61 crystals, our DFT code and VASP agreed within 0.05 eV on a centre and 1 point on a share nine times in ten, but another choice of orbitals often changes a share by 10 to 60% of itself, and typically moves a centre by 0.1 eV, or by 0.3 for an early metal's d and 0.7 for a metal's p."}, "notes": ["Our DFT code projects the states on free atoms' orbitals, made orthogonal by Löwdin's method, and our own script averages over energy, so counts and shares are approximate.", "A shell's centre is the mean energy of the middle 80% of its filled states, over all its element's atoms, and its marks are the means around their 10% and 90% points. Its count includes its share of the bonds, so a formally empty shell has one too.", "Energies are from the valence-band top, and states are counted down to −12 eV. A shell may have gaps between its marks, so its centre is a mean and needn't be a level. Weight in a distant band can pull a mark far out, and the centre too.", "The shares of the highest filled and the lowest empty state are means over any states that are degenerate with them. Those within 0.3 eV can differ, since a flatter band nearby can outweigh that state.", "The rest of the states lies in shells that aren't named, such as most elements' outer s, or in no orbital, as between the atoms. Most metals' empty p shells aren't projected on, so their neighbours' counts and shares take in part of that weight.", "The remaining notes are on the crystal's structure and ground state.", "The gap in r²SCAN is typically 20 to 30% too narrow, by our tests."], "values": {"filled_shells": {"Co 3d": {"electrons_per_atom": 8.1, "centre_eV": -2.01, "lower_mark_eV": -4.3, "upper_mark_eV": -1.2}, "H 1s": {"electrons_per_atom": 1.4, "centre_eV": -3.28, "lower_mark_eV": -6.6, "upper_mark_eV": -0.8}}, "shares_within_0.3_eV_of_the_valence_band_top_percent": {"H 1s": 86, "Co 3d": 4, "the rest": 10}, "shares_within_0.3_eV_of_the_conduction_band_bottom_percent": {"Co 3d": 45, "H 1s": 41, "the rest": 14}, "shares_of_the_highest_filled_state_percent": {"H 1s": 90, "the rest": 10}, "shares_of_the_lowest_empty_state_percent": {"Co 3d": 47, "H 1s": 38, "the rest": 15}}, "structure": {"cell": {"a": 4.336, "c": 7.314}, "sites": [["Na", "1a", 0, 0, 0], ["Mg", "2d", "1/3", "2/3", 0.3585], ["Co", "1b", 0, 0, 0.5], ["H", "2d", "1/3", "2/3", 0.1129], ["H", "6i", 0.1606, 0.8394, 0.623]], "relaxed_in": "r²SCAN", "starting_structure": "a calculated one from the Alexandria database"}, "ground_state": {"method": "r²SCAN", "program": "our DFT code", "energy_above_hull_meV_per_atom": 32, "magnetic_order": "none"}, "run_times": {"this_property": ["Our DFT code, r²SCAN single point with density of states (12 atoms, 196 k-points, 1,800-point k-mesh for the density of states): 15 s on 16 vCPUs (Intel Xeon)."]}}